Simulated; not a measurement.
{"formula": "CaMn2O2(PO4)2", "space_group": "Fddd", "property": "relaxed structure and formation energy", "method": {"name": "r²SCAN+U (U = 1.7 eV on Mn)", "program": "dft", "known_error": "On oxides and halides with a U in our tests, it missed measured formation enthalpies by 0.03 eV per atom and volumes by 1% on average. Its competing phases and elements may have used any of our builds. Put on one zero, their energies agreed within 0.13 meV per atom in nine of ten, but about one magnetic run in fifty ended in another state."}, "notes": ["A learned potential took the relaxation's first steps, and DFT finished it. No distortion of lower symmetry was looked for, except any that an order of spins or orbitals brings, so the crystal may be unstable against one.", "The hull is built from a list of measured and predicted phases of these elements, in the same method. Most of those were relaxed by a learned potential and then loosely by DFT, which in a few left the potential's cell as it was.", "The energies of the metals with a U, and of O₂, F₂ and Cl₂, each have a shift that is fitted to measured formation enthalpies.", "A label such as O1 counts that element's sites, in the structure's order.", "The formation energy is relative to fcc Ca, Mn's fitted energy, black P (measured enthalpies usually start from red P or else from white P, which lies higher) and O₂'s fitted energy.", "In our tests on oxides, the gap in r²SCAN with a U missed measured ones by 0.5 eV on average, and was about as often too wide as too narrow.", "r²SCAN+U can choose the wrong magnetic order, or give one to a crystal that really has none."], "caution": "Some of these results are doubtful; see the notes after them.", "structure": {"origin_choice": 2, "cell": {"a": 7.072, "b": 11.303, "c": 15.801}, "sites": [["Ca", "8a", 0.125, 0.125, 0.125], ["Mn", "16d", 0.5, 0.5, 0.5], ["P", "16g", 0.125, 0.125, 0.3351], ["O", "16g", 0.125, 0.125, 0.5401], ["O", "32h", 0.0481, 0.3667, 0.5265], ["O", "32h", 0.1133, 0.015, 0.8576]], "relaxed_in": "r²SCAN+U (U = 1.7 eV on Mn)", "before_relaxation": {"source": "a calculated one from the Materials Project", "space_group": "Fddd", "origin_choice": 2, "cell": {"a": 7.345, "b": 11.612, "c": 16.173}, "sites": [["Ca", "8a", 0.125, 0.125, 0.125], ["Mn", "16d", 0.5, 0.5, 0.5], ["P", "16g", 0.125, 0.125, 0.3332], ["O", "16g", 0.125, 0.125, 0.542], ["O", "32h", 0.0419, 0.3659, 0.5259], ["O", "32h", 0.1066, 0.0174, 0.8602]]}}, "values": {"formation_energy_eV_per_atom": -2.35, "energy_above_hull_meV_per_atom": 90, "band_gap_eV": 0.31, "gap_is_direct": false, "least_direct_gap_eV": 0.43, "density_g_per_cm3": 3.91, "volume_Å3_per_atom": 10.53, "magnetic_order": "antiferromagnetic", "kind_of_order_is_decided_in_this_method": true, "net_moment_μB_per_formula_unit": 0.0, "dimensions_of_bonding": 3, "is_polar": false, "nearest_neighbours_Å": {"P–O": 1.54, "Mn–O": 1.78, "Ca–O": 2.33}, "neighbours": {"Ca": "8 O (4 at 2.33 and 4 at 2.69 Å)", "Mn": "6 O (2 at 1.78, 2 at 1.96 and 2 at 1.99 Å) [MnO₆ octahedron, uneven bonds, angles 83 to 97°]", "P": "4 O at 1.54 Å", "O1": "2 Mn at 1.78 Å (138° apart)", "O2": "1 P at 1.54 Å, 1 Mn at 1.99 Å (P–O–Mn 138°) and 1 Ca at 2.69 Å", "O3": "1 P at 1.54 Å, 1 Mn at 1.96 Å (P–O–Mn 123°) and 1 Ca at 2.33 Å"}, "shortest_distances_of_other_pairs_Å": {"Mn–Mn": 3.33, "Ca–Mn": 3.6}, "lowest_mixture_of_other_formulas": [{"formula": "CaMn(PO4)2", "space_group": "C2/m", "share_of_atoms": 0.8, "formation_energy_eV_per_atom": -2.591, "structure_is_from": "OQMD"}, {"formula": "MnO2", "space_group": "P4_2/mnm", "share_of_atoms": 0.2, "formation_energy_eV_per_atom": -1.836, "structure_is_from": "the Materials Project"}], "energy_above_that_mixture_meV_per_atom": 90}, "notes_on_the_results": {"notes": ["Through its 8 O, Ca shares edges with 4 Mn and 2 P, and corners with 4 P. Through its 6 O, Mn shares edges with 2 Ca, and corners with 2 Mn (Mn–O–Mn 138°) and 4 P. Through its 4 O, P shares an edge with 1 Ca, and corners with 2 Ca and 4 Mn.", "No other structure of this formula was found to lie lower.", "Occupations of the d shells' natural orbitals, out of 1 for each spin, with U = 1.7 eV on Mn: Mn, majority 0.99 × 2, 0.98, 0.46, 0.37 and minority 0.37, 0.28, 0.24, 0.20, 0.07.", "The electrons with a U may settle in several states, and this is the lowest that a search found in this cell.", "The band gap is indirect, from the zone-boundary point k = (0, 1, 1) to Γ. The least direct gap lies at the zone-boundary point k = (0, 1, 1). Here k is in the reciprocal axes of the conventional cell."]}, "run_times": {"relaxation_and_ground_state": ["The learned potential PET-OMat, first guess at the structure, which DFT may not use (30 atoms): 16 s on 4 vCPUs (Intel Xeon).", "r²SCAN+U single point, 8 runs (30 atoms, spin-polarised): from 15 s to 30 s (both of those: 16 k-points, light settings) on 4 vCPUs (AMD EPYC), summing to 3.1 min.", "r²SCAN+U single point, 27 runs: from 11 s (30 atoms, 5×5×5 k-mesh, light settings) to 5.6 min (60 atoms, 64 k-points, spin-polarised, light settings) on 16 vCPUs (AMD EPYC), summing to 21 min.", "r²SCAN+U search for the lowest filling of the orbitals, 2 runs (30 atoms, 12 k-points, spin-polarised, light settings): 37 s to 3.0 min each on 4 vCPUs (AMD EPYC).", "r²SCAN+U relaxation, 7 runs (spin-polarised): from 13 s (30 atoms, 63 k-points, 4 steps) to 1.7 min (60 atoms, 45 k-points, 6 steps) on 16 vCPUs (AMD EPYC), summing to 7.1 min.", "r²SCAN+U single point with band energies, 2 runs (30 atoms, 135 k-points, spin-polarised): 15 s (bands at 10 k-points) and 49 s (bands at 113 k-points) on 16 vCPUs (AMD EPYC).", "Together these used 8.3 vCPU-hours."]}}